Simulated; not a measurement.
{"material": "amorphous Ge₃₇In₁₈Se₄₅", "family": "selector and phase-change alloys", "design": {"base": "Se", "second": "Ge", "second_percent": 37, "third": "In", "third_percent": 18, "fourth": null, "fourth_percent": 0}, "nominal_atomic_percent": {"Ge": 37.0, "In": 18.0, "Se": 45.0}, "method": "A learned potential (a NEP) cooled 6 melts of about 100 atoms (starting temperature 1200 K) at 0.7 K/ps, under 0.3 GPa, and another, PET-MAD, annealed them. r²SCAN+rVV10 then relaxed each glass's atoms and volume at 0 K. The melts were cooled under a load, which was chosen to bring six trial glasses near their measured densities. So fast a quench leaves more disorder than a real glass has, and the composition may really crystallise or unmix. The cells were relaxed in r²SCAN+rVV10 at one k-point, without spin, first by VASP and then more tightly by our DFT code, which moved a cell's atoms by up to 1.34 Å. The density, the neighbours, the spectrum and HSE06's levels are our DFT code's, of the cells as it left them. The moduli, the formation energy and any dielectric constant are VASP's, of the cells as VASP had left them. A cell counts as relaxed if no force is over 0.15 eV/Å. A learned potential proposes how the ions follow a strain or a field, and directions in which it slides are pinned. That can leave one cell's modulus a fifth too high. The moduli are Voigt's averages, an upper bound. Neighbours are counted within 0.4 Å of the sum of their covalent radii but not across four-membered rings, and their means are over the atoms. The mean bond length averages each kind of bond's median. The formation energy is from the elements' crystals and molecules, whose runs had their own cutoff and k-meshes, with no correction. The electrons' responses are plain r²SCAN's. The spectrum is our DFT code's, of independent electrons on a 2×2×2 mesh, with the empty bands raised by HSE06's shift. Tauc's line is fitted where α is 100,000 to 400,000 per cm. The index is at 1550 nm, from that spectrum alone. The index leaves out the defects' absorption, below the Tauc gap or under 0.25 eV in r²SCAN. A nearly gapless cell's index can be a fifth from the others'. In plain r²SCAN the mean gap of the cells is 0.52 eV at Γ, but 0.24 eV on the spectrum's mesh, so a gap at Γ can overstate a cell's band gap.", "check_against_measurements": {"summary": "Against measurements on chalcogenide films and glasses, this method's mean error, and its root-mean-square error in a change, were: density 3% low and 4% (32 cases, and 1 with no value); Young's modulus 14% low and 20% (32 cases); index 7% high and 11% (18 cases); dielectric constant κ 4% high and 24% (8 cases, and 2 with no value); Tauc gap 22% low and 29% (27 cases). Over amorphous materials of all sorts, they were 1% high and 2% for 50 bond lengths, and 1% high and 13% for 53 coordination numbers. Between like materials the Tauc gap did no better than predicting no change. There were too few cases to judge dielectric constant κ. No formation energy or thermal conductivity was compared. The check didn't have our DFT code's relaxation, spectra and levels, so the errors with those are untested.", "properties": {"density": {"bar": "met", "least_change_taken_as_resolved": "10%"}, "Young's modulus": {"bar": "missed, with an error in a change of 20%, against a bar of 13% and 44% for predicting no change", "least_change_taken_as_resolved": "22%"}, "refractive index": {"bar": "missed, with an error in a change of 11%, against a bar of 3.5% and 22% for predicting no change", "least_change_taken_as_resolved": "13%"}, "mean bond length": {"bar": "missed, with an error in a change of 2.7% among films, against a bar of 2% and 22% for predicting no change", "least_change_taken_as_resolved": "4%"}, "mean coordination number": {"bar": "missed, with an error in a change of 13% (15% among films), against a bar of 10% and 69% for predicting no change", "least_change_taken_as_resolved": "17%"}}, "failed": {"Tauc gap, between like materials": "an error in a change of 29%, against a bar of 9% and 24% for predicting no change"}}, "density_g_per_cm3": {"mean": 5.25, "standard_error": 0.019, "cells": 6}, "youngs_modulus_gpa": null, "refractive_index": {"mean": 3.842, "standard_error": 0.071, "cells": 6}, "static_dielectric_constant": {"mean": 24.397, "standard_error": 1.099, "cells": 2}, "tauc_gap_ev": {"mean": 0.548, "standard_error": 0.058, "cells": 6}, "mean_coordination": {"mean": 3.337, "standard_error": 0.029, "cells": 6}, "mean_bond_length_angstrom": {"mean": 2.58, "standard_error": 0.009, "cells": 6}, "formation_energy_ev_per_atom": {"mean": -0.232, "standard_error": 0.004, "cells": 6}, "reuss_lower_bound_on_youngs_modulus_gpa": null, "neighbours": {"Ge": {"Ge": {"number": 1.748, "median_distance_angstrom": 2.52}, "In": {"number": 0.266, "median_distance_angstrom": 2.732}, "Se": {"number": 1.748, "median_distance_angstrom": 2.464}}, "In": {"Ge": {"number": 0.546, "median_distance_angstrom": 2.732}, "In": {"number": 0.074, "median_distance_angstrom": 3.066}, "Se": {"number": 3.296, "median_distance_angstrom": 2.709}}, "Se": {"Ge": {"number": 1.437, "median_distance_angstrom": 2.464}, "In": {"number": 1.319, "median_distance_angstrom": 2.709}}}, "spectrum": {"note": "Near and below the gap it includes the defect states that so fast a quench leaves. There one cell's transition can dominate, and so coarse a mesh can exaggerate it. Points that those lowest transitions dominate are left out.", "photon_energy_ev": [1.0, 1.5, 2.0, 2.5, 3.0, 3.5], "epsilon_2": [5.104, 6.76, 8.237, 9.698, 10.617, 11.608]}, "each_cells_hse06_gap_between_levels_at_gamma_ev": [0.729, 0.476, 0.517, 0.873, 0.967, 0.756], "hse06_shift_of_the_spectrum_ev": 0.283, "each_cells_refractive_index": [3.821, 3.899, 3.535, 3.871, 4.052, 3.992], "notes_on_the_results": {"why_null": "Values of youngs_modulus_gpa and reuss_lower_bound_on_youngs_modulus_gpa that aren't known to be sound are left out.", "remarks": ["Cell 2 gave no response to a field. As VASP had left it, its gap in r²SCAN is under 0.25 eV, which is too narrow for a finite field.", "Cell 3 gave no response to a field. As VASP had left it, its gap in r²SCAN is under 0.25 eV, which is too narrow for a finite field.", "HSE06's highest filled and lowest empty levels at Γ may be a defect's.", "HSE06's shift is how much further apart it puts the six levels on each side of the gap, on average, than r²SCAN does.", "Tauc's line is fitted to the cells' mean r²SCAN spectrum of independent electrons, raised by HSE06's shift, where α is 100,000 to 400,000 cm⁻¹.", "The cells that have a spectrum have a mean density of 5.250 g/cm³.", "These cells' mean spectrum absorbs at the index's wavelength (α is about 50,000 cm⁻¹), so that figure is the real part."]}, "run_times": ["melt and quench on a learned NEP in LAMMPS, and an anneal on PET-MAD-S 1.6, 6 runs (100 atoms): 1,089 to 1,172 s each on 4 vCPUs (AMD EPYC).", "r²SCAN+rVV10 relaxation in our DFT code, 6 runs (100 atoms): 146 to 362 s each on 8 vCPUs (AMD EPYC).", "r²SCAN optical spectrum and HSE06 levels in our DFT code, 6 runs (100 atoms): 98 to 172 s each on 16 vCPUs (AMD EPYC, Intel Xeon)."]}